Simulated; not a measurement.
{"formula": "RhIrO4", "space_group": "Cmmm", "property": "altermagnetism and spin splitting", "method": {"name": "r²SCAN", "program": "dft", "known_error": "Its classing of a given order agreed with a second analysis for all 137 antiferromagnets in our tests, so it is as sure as the calculated order and structure."}, "notes": ["These values belong to the calculated collinear order, which may well not be the real one, and another order would have others.", "In the calculated order, spins are opposed in all of the Ir–Ir pairs at 3.13 Å and in none at 4.49 Å. The real crystal's pattern can be another.", "The values leave out spin–orbit coupling.", "The remaining notes are on the crystal's structure and ground state.", "Without a U, r²SCAN can turn an insulating oxide or halide with moments into a metal.", "r²SCAN can give a metal moments that are too large, or that the real one lacks, and can choose the wrong order."], "values": {"is_altermagnet": false, "largest_spin_moment_within_a_sphere_μB": 0.18}, "structure": {"cell": {"a": 6.321, "b": 6.378, "c": 3.128}, "sites": [["Rh", "2a", 0, 0, 0], ["Ir", "2c", 0.5, 0, 0.5], ["O", "4h", 0.1957, 0, 0.5], ["O", "4i", 0, 0.31, 0]], "relaxed_in": "r²SCAN", "starting_structure": "a calculated one from the Open Quantum Materials Database"}, "ground_state": {"method": "r²SCAN", "program": "dft", "energy_above_hull_meV_per_atom": 0, "magnetic_order": "antiferromagnetic"}, "notes_on_the_results": {"notes": ["It isn't an altermagnet, since a translation takes one spin's atoms to the other's, which makes the two spins' bands the same at every k-point. None of the orders that were searched is one.", "The remaining notes are on the crystal's structure and ground state.", "Spin–orbit coupling takes the ground state's largest spin moment from 0.19 to 0.13 μB."]}}